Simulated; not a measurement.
{"title": "On β-ZrF₄(100), Si(CH₃)₃(NMe₂) hands one NMe₂ to one Zr atom, and leaves with one of the surface's halogen atoms", "sort": "barrier of a ligand exchange", "process": "A model of a step in thermal atomic layer etching. Materials and reagents are varied systematically, so this pair needn't be a known or workable etch.", "equation": "F* + Si(CH₃)₃(NMe₂) → NMe₂* + SiF(CH₃)₃", "notation": "A star marks what is bound to the surface. Each gas is the one written molecule, though some would condense or form dimers, as those of Al and Ga do strongly. NMe₂ is dimethylamide.", "surface": "β-ZrF₄(100). The reacting atom is one of the top Zr atoms, chosen for its low coordination. It starts with 6 F as neighbours, of which 1 F is terminal. Only paths that hand the ligand to that atom were searched.", "series": [{"series": "On fluorides and fluorinated surfaces, Si(CH₃)₃(NMe₂) hands one NMe₂ to a metal atom, and leaves with one of the surface's halogen atoms", "what_changes": "the surface", "here": "β-ZrF₄(100)"}, {"series": "On surfaces of ZrF₄, Si(CH₃)₃(NMe₂) hands one NMe₂ to a metal atom, and leaves with one of the surface's halogen atoms", "what_changes": "the face or the site", "here": "β-ZrF₄(100)"}, {"series": "On β-ZrF₄(100), a reagent hands one NMe₂ to one Zr atom, and leaves with one of the surface's halogen atoms", "what_changes": "the reagent", "here": "Si(CH₃)₃(NMe₂)"}, {"series": "On β-ZrF₄(100), Si(CH₃)₃L hands one L to one Zr atom, and leaves with one of the surface's halogen atoms", "what_changes": "the ligand L", "here": "NMe₂"}], "method": {"slab": "The slab was cut from the crystal, at r²SCAN+rVV10's lattice, as a stoichiometric and nonpolar one whose ending the learned potential PET-MAD chose. Both its sides were relaxed in r²SCAN+rVV10 before its lowest atoms were held. For this record DFT relaxed all but the 54 held atoms of the slab's 160 (Zr₃₂F₁₂₈), in a periodic cell of 12.59 by 12.59 Å at 75° (1.54 nm²) that is 30 Å high.", "dft": "Plane-wave PAW DFT, with a cutoff of 570 eV (around which the plane waves fade out), the Γ point alone, Gaussian smearing of 0.02 eV and a dipole correction. Each gas is one molecule in a box, at the same cutoff. Structures were converged on r²SCAN+rVV10's own forces, to 0.03 eV/Å unless a doubt says otherwise, by our optimiser, in which a learned potential only chooses the next point. Each energy is then a single point with a search for lower electronic states, magnetic ones included. The values in HSE06-D3(BJ), rev-vdW-DF2, RPBE and ωB97M-V are such single points on r²SCAN+rVV10's structures, and not those methods' own minima or saddles. RPBE has no dispersion term, so can put a state that dispersion binds, as it does a large adsorbed molecule, far too high.", "search": "Paths were searched with the potential PET-MAD (PET-MAD-S 1.6, learned from r²SCAN without spin), with D3(BJ) added. From 15 choices of reacting atoms it relaxed 216 poses with the bonds half made, tried to climb from 36 of them to saddles, and drove the bonds from 20 other starts, and found 32 paths, repeats included. The choices were of these sorts: Si goes to a terminal F of the same Zr atom; Si goes to a terminal F that isn't bonded to that Zr atom; Si goes to a bridging F of the same Zr atom; Si goes to a bridging F that isn't bonded to that Zr atom. 3 of the lowest paths were then tried in DFT. The record gives one that runs downhill from the gas if there is one, and otherwise the lowest, preferring those without side reactions. Each saddle has a negative curvature in DFT, and was followed down on both sides. A lower path, or another reaction altogether, may exist. Any barrier between the gas and the path's start wasn't searched for in DFT. Where a path's products lie above its saddle, it was ranked mostly by their energy in the potential. The potential also searched for deeper bound states, from about 30 starts in which the ligand had already passed. In r²SCAN+rVV10, none had a rise to the products over 0.1 eV above the path's largest.", "zero_point_terms": "They are harmonic, from the vibrations of 14 atoms at and around the reacting bonds, with all the others held. None is given for a value whose free molecule isn't wholly among those atoms.", "warnings": "The optimiser's points go through the program's interface for dynamics, which can warn of a trajectory's energy whenever the search jumps to an unrelated structure. A real change of electronic state at a given structure shows against its single point, and is then listed as a doubt."}, "known_errors": ["This sort missed our check against the temperatures at which chlorosilanes begin to exchange Cl for F on fluoride powders, which tests only an order. Over 14 cases, the path's highest point over the free reagent in r²SCAN+rVV10 put 16 of 22 like pairs (73%) in the measured order, where the mark was 75% and chance gives 50%. No other reagent or sort of surface was tested. Si(CH₃)₄, which doesn't react, lay above SiCl₄ on 5 of the 5 fluorides that have both values, where the mark was 5 of 6. No single step's measured barrier was found.", "A search with twice the effort and another seed led DFT to a highest saddle or a product over 0.1 eV lower in 8 of 28 repeated cases (by up to 1.19 eV), and to another sort of outcome in 3. On bare oxides alone, it found a lower one in 4 of 7. A finer k-mesh changed 14 cases' energies by 0.003 eV on average (0.4% of their mean size), and by at most 0.01.", "Molecules and crystals passed our check of the changes between like cases, against measured or tabulated enthalpies, which include the vibrations that these energies lack. r²SCAN+rVV10's mean errors, with their shares of the enthalpies' mean size, were 0.17 eV (5%) for 19 sublimations of halides, 0.10 eV (9%) for 13 gaseous dimers and adducts, 0.31 eV (33%) for 9 gas reactions that each exchange two to four F for Cl (half of it from InF₃ alone) and 0.33 eV (35%) for 4 reactions that form gaseous acetylacetonates. In the first two groups its values mostly lie above the enthalpies. On r²SCAN+rVV10's structures the four shares were 4, 8, 50 and 52% in HSE06-D3(BJ); 11, 10, 39 and 46% in rev-vdW-DF2; 43, 42, 41 and 53% in RPBE; 4, 5, 35 and 24% in ωB97M-V.", "Energies are electronic ones, extrapolated to no smearing, with no zero-point, thermal or entropy terms and no spin–orbit coupling. They hold for this slab and coverage, and the slab's size wasn't varied for this case."], "doubts": ["Some of these results are doubtful; see the notes after them."], "reacting_bonds": {"site_and_mechanism": "Si goes to a terminal F of the same Zr atom", "bonds_to_form": ["N174–Zr25", "Si161–F143"], "bonds_to_break": ["Si161–N174"], "bonds_free_to_break_or_stay": ["F143–Zr25"]}, "outcome": "One saddle was found on the path.", "values": [{"quantity": "barrier", "definition": "The energy of the saddle less that of the adsorbed complex. The path itself starts 0.25 eV above the latter, and no barrier between those two was calculated.", "eV": {"r²SCAN+rVV10": 1.45, "HSE06-D3(BJ)": 1.39, "rev-vdW-DF2": 1.36, "RPBE": 1.18, "ωB97M-V": 1.5}, "agreement": "The slab's 4 methods with dispersion span 0.14 eV, or 10% of r²SCAN+rVV10's value.", "zero_point_term_to_add_eV": {"r²SCAN+rVV10": -0.03}}, {"quantity": "saddle's energy from the gas", "definition": "The energy of the saddle less that of the reactants apart. It's negative where the saddle lies below the gas's level.", "eV": {"r²SCAN+rVV10": -0.3, "HSE06-D3(BJ)": -0.17, "rev-vdW-DF2": -0.01, "RPBE": 1.49, "ωB97M-V": -0.26}, "agreement": "The slab's 4 methods with dispersion agree on the sign, and span 0.29 eV, or 97% of r²SCAN+rVV10's value. RPBE, without dispersion, has the opposite sign to r²SCAN+rVV10."}, {"quantity": "reverse barrier", "definition": "The energy of the saddle less that of the path's end.", "eV": {"r²SCAN+rVV10": 0.91, "HSE06-D3(BJ)": 0.96, "rev-vdW-DF2": 0.85, "RPBE": 0.88, "ωB97M-V": 0.89}, "agreement": "The slab's 4 methods with dispersion span 0.11 eV, or 12% of r²SCAN+rVV10's value.", "zero_point_term_to_add_eV": {"r²SCAN+rVV10": -0.03}}, {"quantity": "largest rise", "definition": "Each method's own largest rise from one state to a later one, between the reactants and the products, among the states that it calculated. In r²SCAN+rVV10 it's from the adsorbed complex to the saddle.", "eV": {"r²SCAN+rVV10": 1.45, "HSE06-D3(BJ)": 1.39, "rev-vdW-DF2": 1.36, "RPBE": 1.49, "ωB97M-V": 1.5}, "agreement": "The slab's 4 methods with dispersion span 0.14 eV, or 10% of r²SCAN+rVV10's value.", "zero_point_term_to_add_eV": {"r²SCAN+rVV10": -0.03}}, {"quantity": "adsorption energy", "definition": "The energy of the adsorbed complex less that of the reactants apart. It's negative where the gas binds, before it reacts. Only places near the reacting sites were searched.", "eV": {"r²SCAN+rVV10": -1.75, "HSE06-D3(BJ)": -1.56, "rev-vdW-DF2": -1.38, "RPBE": 0.31, "ωB97M-V": -1.76}, "agreement": "The slab's 4 methods with dispersion agree on the sign, and span 0.38 eV, or 22% of r²SCAN+rVV10's value. RPBE, without dispersion, has the opposite sign to r²SCAN+rVV10."}, {"quantity": "reaction energy", "definition": "The energy of the products apart less that of the reactants apart. It's negative where the step releases energy. The surface after was relaxed from this path's end, and may not be in its lowest form.", "eV": {"r²SCAN+rVV10": -0.39, "HSE06-D3(BJ)": -0.35, "rev-vdW-DF2": -0.27, "RPBE": -0.03, "ωB97M-V": -0.31}, "agreement": "The slab's 4 methods with dispersion agree on the sign, and span 0.12 eV, or 31% of r²SCAN+rVV10's value."}, {"quantity": "reaction energy before anything leaves", "definition": "The energy of the path's end less that of the reactants apart.", "eV": {"r²SCAN+rVV10": -1.21, "HSE06-D3(BJ)": -1.12, "rev-vdW-DF2": -0.86, "RPBE": 0.61, "ωB97M-V": -1.15}, "agreement": "The slab's 4 methods with dispersion agree on the sign, and span 0.35 eV, or 29% of r²SCAN+rVV10's value. RPBE, without dispersion, has the opposite sign to r²SCAN+rVV10."}, {"quantity": "desorption energy of what leaves", "definition": "The energy of the products apart less that of the path's end. It includes the surface's relaxation afterwards, and no barrier to it was searched for.", "eV": {"r²SCAN+rVV10": 0.82, "HSE06-D3(BJ)": 0.77, "rev-vdW-DF2": 0.59, "RPBE": -0.64, "ωB97M-V": 0.84}, "agreement": "The slab's 4 methods with dispersion agree on the sign, and span 0.25 eV, or 30% of r²SCAN+rVV10's value. RPBE, without dispersion, has the opposite sign to r²SCAN+rVV10."}, {"quantity": "reaction energy once the surface has settled", "definition": "The same equation's energy, with the surface after in the lowest form that a separate search found for the ligand on that atom. It was relaxed by DFT, at a cutoff of 570 eV throughout, and no path to it was calculated. This record's doubts don't cover that form.", "eV": {"r²SCAN+rVV10": -0.49, "rev-vdW-DF2": -0.38, "RPBE": -0.08, "HSE06-D3(BJ)": -0.46, "ωB97M-V": -0.39}, "agreement": "The slab's 4 methods with dispersion agree on the sign, and span 0.11 eV, or 22% of r²SCAN+rVV10's value. RPBE, without dispersion, has the same sign as r²SCAN+rVV10."}], "notes": ["No rate is given, since the barrier or the vibrations that were calculated don't support one."], "states": {"about": "All of these are r²SCAN+rVV10's, unless a key names another method. An atom's number is its place in the cell, and a bonded neighbour is any atom within about 1.3 times the sum of the covalent radii, which at a saddle can be a mere contact. Energies count from the surface before the step, with any arriving gas far away. An imaginary wavenumber is from DFT's curvature along a direction that the optimiser's model gave, so its size is a lower limit. A slab's gap and edges are those of the whole thin slab at its k-points, surface states and underside included, so they aren't the material's own. Where a molecule has no bound empty level, its LUMO is a state of its box. The dipole is the whole cell's, and is positive where its positive end is on top.", "in_order": [{"state": "the surface before the step", "is": "a minimum", "lengths_Å": {"F143–Zr25": 1.88}, "bonded_neighbours_Å": {"Zr25": "F143 1.88, F133 2.02, F110 2.03, F119 2.04, F124 2.05, F116 2.12", "F143": "Zr25 1.88"}, "bader_charges_e": {"Zr25": 2.88, "F143": -0.65}, "gap_eV": {"r²SCAN+rVV10": 5.56, "HSE06-D3(BJ)": 7.06}, "band_edges_from_the_vacuum_eV": {"r²SCAN+rVV10": {"highest_filled": -10.82, "lowest_empty": -5.26}, "HSE06-D3(BJ)": {"highest_filled": -11.98, "lowest_empty": -4.92}}, "dipole_e_Å": 0.01}, {"state": "the arriving gas", "is": "a molecule of SiC₅H₁₅N", "lengths_Å": {"Si161–N174": 1.74}, "bonded_neighbours_Å": {"Si161": "N174 1.74, C170 1.87, C166 1.87, C162 1.88", "N174": "C176 1.45, C175 1.45, Si161 1.74"}, "bader_charges_e": {"Si161": 3.02, "N174": -1.51}, "homo_lumo_gap_eV": {"r²SCAN+rVV10": 4.76, "HSE06-D3(BJ)": 5.12}}, {"state": "the adsorbed complex", "is": "a minimum off the path, the lowest that was found with the gas whole, which may lie at another site", "energy_eV": -1.75, "lengths_Å": {"Si161–N174": 1.86, "N174–Zr25": 2.37, "C175–Zr25": 3.06}, "bonded_neighbours_Å": {"Zr25": "F143 1.90, F110 2.07, F133 2.08, F119 2.09, F124 2.14, F116 2.17, N174 2.37", "Si161": "C162 1.85, C166 1.86, C170 1.86, N174 1.86", "N174": "C176 1.49, C175 1.50, Si161 1.86, Zr25 2.37", "C175": "H177 1.09, H178 1.09, H179 1.09, N174 1.50"}, "bader_charges_e": {"Zr25": 2.84, "Si161": 2.97, "N174": -1.45, "C175": 0.29, "sum over the atoms from the gas": 0.22}, "gap_eV": {"r²SCAN+rVV10": 3.5, "HSE06-D3(BJ)": 4.54}, "dipole_e_Å": 1.04}, {"state": "the path's start", "is": "a minimum", "energy_eV": -1.5, "lengths_Å": {"N174–Zr25": 2.38, "Si161–F143": 3.01, "Si161–N174": 1.85, "F143–Zr25": 1.91}}, {"state": "the saddle", "is": "a saddle", "energy_eV": -0.3, "lengths_Å": {"N174–Zr25": 2.14, "Si161–F143": 1.86, "Si161–N174": 2.4, "F143–Zr25": 2.12}, "angles_deg": {"Si161–N174–Zr25": 99, "F143–Zr25–N174": 71, "N174–Si161–F143": 69, "Zr25–F143–Si161": 120}, "imaginary_wavenumber_per_cm": 159, "bonded_neighbours_Å": {"Zr25": "F119 2.05, F110 2.05, F133 2.06, F143 2.12, F116 2.14, F124 2.15, N174 2.14", "F143": "Si161 1.86, Zr25 2.12", "Si161": "C170 1.86, C166 1.87, C162 1.88, F143 1.86", "N174": "C175 1.47, C176 1.47, Zr25 2.14"}, "bader_charges_e": {"Zr25": 2.81, "F143": -0.83, "Si161": 2.94, "N174": -1.25}, "gap_eV": {"r²SCAN+rVV10": 1.93, "HSE06-D3(BJ)": 2.91}, "dipole_e_Å": 0.73}, {"state": "the path's end", "is": "a minimum", "energy_eV": -1.21, "lengths_Å": {"N174–Zr25": 1.99, "Si161–F143": 1.7, "Si161–N174": 3.73, "F143–Zr25": 2.26}, "bonded_neighbours_Å": {"Zr25": "N174 1.99, F119 2.08, F110 2.09, F116 2.10, F133 2.12, F124 2.21, F143 2.26, C176 2.86", "F143": "Si161 1.70, Zr25 2.26", "Si161": "F143 1.70, C166 1.84, C170 1.85, C162 1.85", "N174": "C175 1.45, C176 1.46, Zr25 1.99"}, "bader_charges_e": {"Zr25": 2.74, "F143": -0.87, "Si161": 3.03, "N174": -1.23}, "gap_eV": {"r²SCAN+rVV10": 2.04, "HSE06-D3(BJ)": 3.03}, "dipole_e_Å": 1.04, "other_bonds_since_the_reactants": "Zr25–C176 formed"}, {"state": "the surface after the step", "is": "a minimum", "lengths_Å": {"N174–Zr25": 1.99}, "bonded_neighbours_Å": {"Zr25": "N174 1.99, F133 2.05, F110 2.05, F119 2.06, F124 2.11, F116 2.18", "N174": "C175 1.45, C176 1.47, Zr25 1.99"}, "bader_charges_e": {"Zr25": 2.72, "N174": -1.24}, "gap_eV": {"r²SCAN+rVV10": 2.14, "HSE06-D3(BJ)": 3.12}, "band_edges_from_the_vacuum_eV": {"r²SCAN+rVV10": {"highest_filled": -6.76, "lowest_empty": -4.62}, "HSE06-D3(BJ)": {"highest_filled": -7.41, "lowest_empty": -4.29}}, "dipole_e_Å": 0.55}, {"state": "the leaving gas", "is": "a molecule of SiC₃H₉F", "lengths_Å": {"Si161–F143": 1.61}, "bonded_neighbours_Å": {"F143": "Si161 1.61", "Si161": "F143 1.61, C166 1.86, C162 1.86, C170 1.86"}, "bader_charges_e": {"F143": -0.88, "Si161": 3.06}, "homo_lumo_gap_eV": {"r²SCAN+rVV10": 7.31, "HSE06-D3(BJ)": 7.63}}]}, "structures": {"about": "Positions in Å of the reacting groups and the atoms that hold them, with the vacuum along +z. The minima and saddles are r²SCAN+rVV10's. The slab is periodic in its plane, so two bonded atoms may be printed a cell apart.", "the path's start": "Zr25 15.11 11.76 18.03; F110 17.02 11.02 18.30; F116 16.10 12.90 16.42; F119 13.27 11.85 17.10; F124 15.31 10.44 16.37; F133 14.56 13.75 18.22; F143 14.33 10.19 18.78; Si161 15.26 10.82 21.57; C162 15.87 11.53 23.19; H163 15.70 10.77 23.96; H164 16.94 11.73 23.17; H165 15.36 12.43 23.52; C166 16.39 9.44 21.11; H167 17.42 9.76 20.93; H168 16.42 8.76 21.96; H169 16.05 8.88 20.24; C170 13.50 10.26 21.73; H171 12.88 10.96 22.30; H172 13.02 10.08 20.77; H173 13.50 9.31 22.27; N174 15.32 12.22 20.35; C175 16.59 12.99 20.48; C176 14.17 13.11 20.77; H177 17.45 12.32 20.38; H178 16.64 13.50 21.44; H179 16.65 13.76 19.71; H180 13.24 12.76 20.33; H181 14.06 13.11 21.85; H182 14.36 14.13 20.46", "the saddle": "Zr25 15.16 11.82 18.00; F110 17.07 11.09 18.18; F116 16.05 12.89 16.38; F119 13.24 11.75 17.29; F124 15.27 10.38 16.40; F133 14.59 13.79 18.22; F143 14.56 9.99 18.89; Si161 14.74 9.73 20.72; C162 15.93 10.05 22.14; H163 15.80 9.21 22.83; H164 16.97 10.05 21.83; H165 15.74 10.98 22.69; C166 15.03 7.90 20.46; H167 16.08 7.64 20.43; H168 14.59 7.39 21.33; H169 14.55 7.49 19.58; C170 12.96 9.92 21.23; H171 12.57 10.92 21.38; H172 12.33 9.41 20.50; H173 12.86 9.38 22.17; N174 15.29 11.99 20.13; C175 16.58 12.56 20.57; C176 14.21 12.81 20.71; H177 17.41 11.89 20.36; H178 16.56 12.74 21.65; H179 16.77 13.53 20.10; H180 13.25 12.62 20.21; H181 14.09 12.56 21.77; H182 14.43 13.87 20.63", "the path's end": "Zr25 15.18 11.91 18.01; F110 17.08 11.06 18.16; F116 16.11 12.91 16.42; F119 13.22 11.46 17.47; F124 15.30 10.39 16.41; F133 14.09 13.71 17.79; F143 14.69 10.03 19.16; Si161 14.64 9.30 20.69; C162 16.04 10.02 21.66; H163 16.24 9.36 22.51; H164 16.95 10.07 21.06; H165 15.84 11.02 22.06; C166 14.89 7.49 20.49; H167 15.93 7.25 20.23; H168 14.67 7.02 21.46; H169 14.23 7.02 19.77; C170 12.95 9.72 21.30; H171 12.75 10.79 21.33; H172 12.19 9.26 20.66; H173 12.81 9.32 22.31; N174 15.71 12.74 19.74; C175 16.96 13.13 20.35; C176 14.53 13.10 20.52; H177 17.80 12.74 19.78; H178 17.04 12.75 21.37; H179 17.03 14.22 20.39; H180 13.60 12.77 20.04; H181 14.57 12.63 21.51; H182 14.46 14.18 20.65"}, "notes_on_the_results": {"doubts": ["The highest saddle lies 1.1 eV above the top of the potential's best path. Either the potential is that far off here, or DFT has lost a lower route."]}, "run_times": ["search for a molecule's low forms with the learned potential OrbMol-v2, 2 runs (14 to 22 atoms): 22 to 108 s each on 8 vCPUs (AMD EPYC).", "search for the step's paths with the learned potential PET-MAD and D3(BJ) (182 atoms): 5,824 s on 16 vCPUs (AMD EPYC).", "r²SCAN+rVV10 relaxation, with the learned potential PET-MAD choosing the steps, 11 runs (160 to 182 atoms): 44 to 600 s each on 16 vCPUs (AMD EPYC, Intel Xeon).", "r²SCAN+rVV10 single point, with a search for lower electronic states, 14 runs (160 to 182 atoms): 111 to 616 s each on 16 vCPUs (AMD EPYC, Intel Xeon).", "r²SCAN+rVV10 relaxation of a molecule in the DFT code, with the learned potential PET-MAD choosing the steps, 3 runs (14 to 22 atoms): 24 to 84 s each on 8 vCPUs (AMD EPYC, Intel Xeon).", "r²SCAN+rVV10 single point of a molecule in the DFT code, with a search for lower electronic states, 5 runs (14 to 22 atoms): 28 to 99 s each on 8 vCPUs (AMD EPYC, Intel Xeon).", "r²SCAN+rVV10 search for saddles and their ends in the DFT code, with the learned potential PET-MAD choosing the steps (182 atoms): 1,158 s on 16 vCPUs (AMD EPYC).", "rev-vdW-DF2 single point of a molecule in the DFT code, with a search for lower electronic states, 4 runs (14 to 22 atoms): 25 to 68 s each on 8 vCPUs (AMD EPYC, Intel Xeon).", "RPBE single point of a molecule in the DFT code, with a search for lower electronic states, 4 runs (14 to 22 atoms): 15 to 38 s each on 8 vCPUs (AMD EPYC, Intel Xeon).", "HSE06-D3(BJ) single point of a molecule in the DFT code, with a search for lower electronic states, 2 runs (22 atoms): 17 to 21 s each on one H200.", "ωB97M-V single point of a molecule in the DFT code, with a search for lower electronic states, 3 runs (14 to 22 atoms): 18 to 19 s each on one H200.", "HSE06-D3(BJ) single point of a molecule in the DFT code, with a search for lower electronic states, 2 runs (14 atoms): 38 to 47 s each on 8 vCPUs (AMD EPYC, Intel Xeon).", "ωB97M-V single point of a molecule in the DFT code, with a search for lower electronic states (14 atoms): 132 s on 8 vCPUs (Intel Xeon).", "rev-vdW-DF2 single point, with a search for lower electronic states, 3 runs (160 to 168 atoms): 52 to 104 s each on 16 vCPUs (AMD EPYC).", "RPBE single point, with a search for lower electronic states, 3 runs (160 to 168 atoms): 42 to 62 s each on 16 vCPUs (AMD EPYC).", "HSE06-D3(BJ) single point, with a search for lower electronic states, 3 runs (160 to 168 atoms): 20 to 24 s each on one H200.", "ωB97M-V single point, with a search for lower electronic states, 3 runs (160 to 168 atoms): 55 to 61 s each on one H200.", "rev-vdW-DF2 single points on 4 structures in the DFT code, with a search for lower electronic states (182 atoms): 338 s on 16 vCPUs (AMD EPYC).", "RPBE single points on 4 structures in the DFT code, with a search for lower electronic states (182 atoms): 281 s on 16 vCPUs (AMD EPYC).", "HSE06-D3(BJ) single points on 4 structures in the DFT code, with a search for lower electronic states (182 atoms): 4,281 s on 16 vCPUs (Intel Xeon).", "a run of the DFT code that needed more memory (168 atoms): 1,202 s on 16 vCPUs (Intel Xeon).", "ωB97M-V single points on 4 structures in the DFT code, with a search for lower electronic states (182 atoms): 324 s on one H100.", "r²SCAN+rVV10 force constants by finite differences in the DFT code, 5 runs (160 to 182 atoms): 465 to 4,979 s each on 16 vCPUs (AMD EPYC, Intel Xeon).", "r²SCAN+rVV10 force constants by finite differences in the DFT code, 2 runs (14 to 22 atoms): 244 to 302 s each on 8 vCPUs (AMD EPYC, Intel Xeon).", "search for bound states with the learned potential PET-MAD and D3(BJ) (182 atoms): 852 s on 16 vCPUs (AMD EPYC).", "search for low forms with the learned potential PET-MAD and D3(BJ) (168 atoms): 1,312 s on 16 vCPUs (Intel Xeon).", "r²SCAN+rVV10 relaxation of a molecule in the DFT code, with the learned potential OrbMol-v2 choosing the steps, 2 runs (14 to 22 atoms): 19 to 61 s each on 16 vCPUs (AMD EPYC).", "a run of the DFT code that needed more memory (14 atoms): 55 s on 8 vCPUs (AMD EPYC)."]}